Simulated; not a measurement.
{"formula": "MoO3", "space_group": "Pna2_1", "property": "point defect", "of": {"defect": "Cl on O's site", "site": ["O", "4a", 0.2488, 0.271, 0.0362]}, "method": {"name": "r²SCAN supercell at one k-point, searched from several starting structures in PBEsol, relaxed in VASP, given its energies by single points in our DFT code, corrected for its size, and set against HSE06's band edges", "program": "VASP 6.6.1 for the supercells' structures, with our DFT code for their energies, our DFT code for the band edges and the permittivity, and pydefect 0.10.1 for the correction", "known_error": "Twenty donors' levels were 0.15 eV from measured ones on average, but the seven deeper than 0.1 eV were 0.4 off and the worst 1.4; formation energies were 0.5 eV off for Schottky and Frenkel pairs, nearly all in halides, and a like calculation of neutral oxygen vacancies was 0.8 eV off. All those tests but the oxygen vacancies' had VASP's energies for the supercells, and not our DFT code's. The cells weren't relaxed again in our DFT code, which would usually change the energies only slightly."}, "notes": ["Only the nearest neighbours are listed, so longer bonds may be left out. In such a compound of Mo, HSE06's gap may be too wide as well as too narrow, and the levels' depths err with it. The edges' error also passes into the formation energies of charged states, and of those with a shallow or localised carrier.", "The remaining notes are on the crystal's structure and ground state.", "The gap in r²SCAN is typically 20 to 30% too narrow, by our tests."], "caution": "Some of these results are doubtful; see the notes after them.", "structure": {"cell": {"a": 5.587, "b": 5.423, "c": 7.163}, "sites": [["Mo", "4a", 0.0834, 0.006, 0], ["O", "4a", 0.0083, 0.9309, 0.2479], ["O", "4a", 0.1987, 0.2867, 0.4594], ["O", "4a", 0.2488, 0.271, 0.0362]], "relaxed_in": "r²SCAN", "starting_structure": "a calculated one from the Materials Project"}, "values": {"host_band_gap_eV": 3.08, "stable_charges": [1, 0], "further_charges_may_be_stable": true, "transition_levels": [{"charges": "+1/0", "above_valence_band_eV": null, "below_conduction_band_eV": null}], "formation_energy_with_fermi_level_at_valence_band_top_eV": {"+1": -1.05, "0": null}, "formation_energy_with_fermi_level_in_mid_gap_eV": 0.48, "growth_for_these_energies": {"favours_the_defect": "most", "chemical_potentials_from_elements_at_0_K_eV": {"Cl": -1.2, "O": -1.23}, "in_equilibrium_with": ["Cl₂ gas at 1000 K and 1 bar", "solid Mo₉O₂₆ from the Materials Project"]}, "unpaired_electrons": {"+1": 0, "0": 1}}, "ground_state": {"method": "r²SCAN", "program": "our DFT code", "energy_above_hull_meV_per_atom": 0, "magnetic_order": "none"}, "notes_on_the_results": {"notes": ["Charges from +1 to −1 were calculated, in a supercell of 64 atoms whose images lie 10.6 Å apart. There, at one mean-value k-point, away from Γ, VASP relaxed eleven defect structures with PBEsol, and then, with r²SCAN, the best at each charge that the defect held. A relaxation stops, often at its first step in the second functional, once it is predicted to gain under 4 meV more in the first or 8 meV in the second, and that gain is counted. One that runs out of steps may have up to 50 meV left. The size correction (after Kumagai and Oba) uses a static permittivity of 10 to 125 by axis. Of three sites it is on the one that is lowest at a charge of +1, by 0.01 and 0.54 eV in PBEsol. Its other charges were started only there, and on another site its levels may differ.", "Aligned by the mean electrostatic potential, HSE06's valence-band top lies 0.65 eV below r²SCAN's, and its conduction-band bottom 0.24 eV above r²SCAN's, whose gap is 2.19 eV with the supercell's settings. Unless it is said below, a deep level stays put while those edges move, so its depth changes by that edge's shift.", "The formation energies and levels are from single points in our DFT code with r²SCAN, at the same k-point, on the structures that VASP relaxed: the perfect cell's and the defect's at charges of +1 and 0, and also as the trapped electron distorts it. The elements' energies are our DFT code's too, as the chemical potentials are. The structures, the spins, the orbitals that decide which states count and the relaxation that follows a capture are VASP's. So are r²SCAN's own gap and band edges above.", "It isn't known whether the defect can turn negative.", "At a charge of +1, it has 2 Mo at 2.46 to 2.50 Å and 8 O at 2.73 to 2.89 Å, where O had 2 Mo at 1.73 to 2.24 Å and 7 O at 2.62 to 3.05 Å, and lies 0.5 Å off the site. At a charge of 0 the defect has the localised electron. 33% of its orbital is on one Mo, with 25% in all on two more Mo nearby. The first Mo's 6 bonds to O, of 1.69 to 2.27 Å, change by between −0.10 and +0.08 Å.", "The following capture's numbers are only for information, and aren't settled, since the energy of one of its two charges isn't. At a charge of 0 the defect can capture a hole from the valence-band top, which frees 2.51 eV. The atoms then move, by 1.8 amu^½ Å in mass-weighted distance, and give 0.51 eV to phonons, so the emission peaks at 2.00 eV. Of that relaxation, 0.33 eV is the correction for the cell's size, mostly for the ions' polarisation beyond it. The motion and its forces are only those within the cell. By the forces that set off that motion, the phonons' mean energy is 90 meV, and so the Huang–Rhys factor is 5.7. That makes the band 0.50 eV wide at half its height in the cold, and 0.52 eV at 300 K. The two states' parabolas cross 2.0 eV up, which is the classical barrier to capture without light. Any error in HSE06's gap passes into these energies.", "At a charge of −1 the extra electrons spread widely from each of the search's usual starting structures that settled in PBEsol, whose conduction band lies too low. So three distorted starting structures were relaxed again at a k-point where that band lies 0.56 eV higher. None gave a settled structure with those electrons localised in the gap. A DX centre isn't ruled out.", "At a charge of 0 the electron is loosely trapped. In our tests such ones came out up to 1.1 eV deeper than in HSE06, so that charge's energy and levels aren't settled.", "These numbers aren't settled, and are only for information. With the Fermi level at the valence-band top, the formation energy came out at 1.46 eV at a charge of 0. A localised carrier's energy is from an orbital of the distorted cell without it, and moves with its band edge from r²SCAN to HSE06. Counted from the valence-band top, the runs put the level (+1/0) at 2.52 eV.", "Cl₂ and O₂ are taken as no richer than at 1000 K and 1 bar, and all else is at 0 K. With the Fermi level less than 1.05 eV above the valence-band top its energy is below zero, so it would form until it had pushed the Fermi level back.", "The remaining notes are on the crystal's structure and ground state.", "The crystal's relaxation began in space group Pc with 16 atoms in the primitive cell, and ended within 0.03 Å of the higher symmetry of space group Pna2_1."]}, "run_times": {"this_property": ["Our DFT code, r²SCAN single point (16 atoms, 48 k-points): 7 s on 4 vCPUs (AMD EPYC).", "Our DFT code, HSE06 single point with band energies (16 atoms, 54 k-points, bands at 3 k-points): 83 s on 16 vCPUs (AMD EPYC).", "Our DFT code, r²SCAN single point with band energies (16 atoms, 96 k-points, bands at 4 k-points): 16 s on 4 vCPUs (AMD EPYC).", "Our DFT code, r²SCAN DFPT Γ-point phonons, permittivity and Born charges with their ground state (16 atoms, 72 k-points, further k-points of its own for the field's response): 53 s on 16 vCPUs (AMD EPYC).", "Our DFT code, r²SCAN DFPT Γ-point phonons with their ground state (16 atoms, 280 k-points): 2.0 min on 16 vCPUs (AMD EPYC).", "pydefect, finite-size charge corrections, 14 runs: 2 to 4 s each on 4 vCPUs, summing to 39 s.", "Our DFT code, r²SCAN single point, 4 runs (64 atoms, 1 k-point): from 14 s to 32 s (spin-polarised) on 4 vCPUs (Intel Xeon), summing to 83 s.", "Our DFT code, r²SCAN single point with band energies (16 atoms, 96 k-points, bands at 14 k-points): 21 s on 4 vCPUs (Intel Xeon).", "Its runs, timed or not, include those on the perfect crystal, and any on an element, but not those behind its hull of competing phases."]}}